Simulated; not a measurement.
{"formula": "LiBaF3", "space_group": "Pm-3m", "property": "the electronic and static permittivities, Born charges and optical vibrations at Γ", "method": {"name": "the dielectric response, starting from the crystal as relaxed in revPBE+D3", "program": "our DFT code", "run_in": "revPBE+D3", "as_run": ["Our DFT code calculated the response to a field and the vibrations at Γ by perturbation theory in revPBE+D3, for the relaxed crystal."], "by_quantity": ["birefringence: revPBE+D3, of the electrons alone, at long wavelengths; in size", "refractive index: revPBE+D3, of the electrons alone, at long wavelengths"], "in_general": "Perturbation theory gives the electronic permittivity and, except in most magnets, the Born charges. Where it can't take the ground state's functional, another stands in. Harmonic vibrations give the ions' part. Against measurements, r²SCAN's electronic permittivity was typically 5% off (HSE06's 2%), at worst 31% high or 66% low, and the top frequency 3%. Across 120 crystals, r²SCAN's static permittivity was typically 4% off below 20, and 21% above. Our DFT code gives the electrons' response and force constants. A repeat uses VASP. Our own scripts take slopes where runs give only forces or Berry phases, impose symmetry and sum rules, find the modes, and apply Gonze and Lee's formulas."}, "notes": ["Our DFT code calculated the response to a field and the vibrations at Γ by perturbation theory in revPBE+D3, for the relaxed crystal."], "values": {"electronic_permittivity": 2.58, "static_permittivity": 17.3, "refractive_index": 1.606, "birefringence": 0, "lowest_optical_vibration_at_Γ_in_cm⁻¹": 115, "highest_vibration_at_Γ_without_the_longitudinal_shift_in_cm⁻¹": 361, "highest_vibration_at_Γ_with_the_longitudinal_shift_in_cm⁻¹": 481}, "structure": {"cell": {"a": 4.024}, "sites": [["Li", "1a", 0, 0, 0], ["Ba", "1b", 0.5, 0.5, 0.5], ["F", "3d", 0.5, 0, 0]], "relaxed_in": "revPBE+D3", "starting_structure": "a calculated one from the Materials Project"}, "notes_on_the_results": {"notes": ["Electronic permittivity ε∞, with the ions held: 2.58. Well below the gap and above the vibrations, the mean gives a refractive index of 1.606.", "Born charges in e, as means over directions: Li +1.05, Ba +2.76, F −1.27 (principal values −1.38, −1.38 and −1.04).", "Static permittivity, with the ions free and the cell held: 17.3. Of the 14.7 that the ions add to the mean, 13.3 comes from the vibration at 115 cm⁻¹ (kinetic energy 66% F and 31% Ba) and 1.31 from that at 361 cm⁻¹ (92% Li). The polar vibrations' mean frequency, weighted by what each adds and taken over inverse squares, is 120 cm⁻¹.", "Optical vibrations at Γ, without the longitudinal shift, in cm⁻¹: 115* (×3), 175 (×3), 319* (×3), 361* (×3). Those marked * are infrared-active. The lowest one's kinetic energy is 66% F and 31% Ba, and the highest one's 92% Li. With the field that a long polar wave brings, the highest frequency in any direction is 481 cm⁻¹, and that vibration's kinetic energy is 67% Li and 31% F."]}, "run_times": {"this_calculation": ["Our DFT code, revPBE+D3 DFPT Γ-point phonons, permittivity and Born charges with their ground state (5 atoms, 128 k-points, 128-point k-mesh for the density and further k-points of its own for the field's response): 5 s on 4 vCPUs (AMD EPYC)."]}}